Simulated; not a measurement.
{"series": "Guests making the same hops into vacancies of amorphous Ru₇₂B₂₈, in which only the guest changes", "guest": "Al", "host": "amorphous Ru₇₂B₂₈", "what": "One Al atom on a site of Ru, hopping into a vacancy of that site's element beside it. A real glass needn't diffuse by vacancies, which can close up, above all when it's warm.", "method": "Plane-wave PAW DFT in our DFT code, in neutral cells at the host's own lattice, with a Gaussian smearing of 0.1 eV and no vibrational terms. r²SCAN relaxed the atoms to about 0.025 eV/Å, and ran climbing-image elastic bands to 0.06, at the one k-point (¼, ¼, ¼) and without the program's default test that a top has only one unstable direction. Its energies are single points with a search for lower electronic states, on a shifted 2×2×2 mesh, with a smooth cutoff centred on 510 eV, and are extrapolated to no smearing. PBEsol and RPBE have the same structures, scaled to the host's volume in that functional, with no relaxation or search of their own, so a very low barrier can come out negative. They start from r²SCAN's state, or for a foreign guest from V to Ni afresh, with a moment on it.", "search": "The learned potential PET-MAD-S 1.6 tried 24 random vacancies, each with up to three of its nearest like atoms. 24 stayed open at both ends of a hop with a barrier, and each took its easiest such hop. r²SCAN ran 12 of them for the host's own atom, and these are among those that it confirmed. So they aren't a fair sample of all its sites, and probably favour that atom over a guest. A guest starts from that atom's band. The potential also relaxed three bowed paths for it, and r²SCAN ran the lowest that went another way, if that was about as low. Other neighbours' hops, and the vacancy's way back round the guest, weren't tried.", "definitions": "The substitution energy is that of exchanging a host atom for the guest, with both elements as reservoirs. It and the binding count from any lower state to which the host relaxed once its atom was put back (host_settled_by_eV). A vacancy's formation energy is against its own element too. The binding is positive where the guest makes the vacancy cheaper to form. The barrier is the path's top over its start. The activation over the host's own atom is the guest's barrier, less that atom's on the same hop and less the binding. An element's reference is its crystal, relaxed in each functional: face-centred cubic Al; hexagonal close-packed Ru. A rate is (kT/h) exp(−barrier/kT), with that prefactor assumed, for a guest that is already at the start. It ignores the hop back, and so is no rate of diffusion. Neighbours lie within 0.45 Å of the sum of the two covalent radii. Charges and volumes are Bader's, and are null where the program warned of unstable basins at or beside the guest, and for Be, whose charges proved erratic. Moments are Hirshfeld's, and in a host that is otherwise no magnet a small one on the cell alone may be an artefact. atoms_near lists those within 3.6 Å of the guest, by their x, y and z from it in Å. band is at the one k-point, and gives each image's distance of the guest from its start in Å, and its energy in eV. Of the other bands, an unfinished one was usually stopped as too high, so its top is no saddle, and one to no well ends under 0.05 eV below its top. band's_warnings are the program's own codes. estimated_change_at_a_relaxed_volume_eV comes from the pressures and the bulk modulus, and isn't included in any value.", "lab_check": "This missed its check. In 16 cases in Pd–Cu–Si and Fe–Ni–B glasses, changes between guests in the main method's mean activation over the host's own atom were set against those in measured activation energies of diffusion (as tabulated by Faupel et al., Rev. Mod. Phys., 2003). They were off by a mean of 0.92 eV, or 105% of their measured size, and 20 of the 45 over 0.3 eV had the right sign. No barrier, binding, substitution energy or vacancy's energy was checked by itself.", "known_errors": "Sites differ, and one guest's barriers in one host scatter by a median 60% of their mean. A missed path leaves a barrier too high. Twice as many bowed paths from another seed moved 48 barriers by a mean of 0.000 eV (0.0% of their mean size). Going from the one k-point to the mesh moved 1309 barriers of voids and vacancies by a mean of 0.05 eV (5% of their mean size), and a 3×3×3 mesh then moved 16 voids' barriers by a mean of 0.02 eV (1% of their mean size). VASP's r²SCAN, on the same structures, differed from 23 barriers by a mean of 0.005 eV (0.5% of their mean size). The test of a top's order left 13 voids' barriers unchanged, 12 of them in metallic glasses. Three more, in trial cells of nitrides, gave no comparison, as the repeat found a lower start. No larger cell was tried.", "the_host": {"cells": "3 periodic cells with no surface, chosen from four or five for a low energy and no strong Bragg peak, though so small a cell can be partly ordered or demixed. Learned potentials quenched them from the melt (NEP89, under 1 GPa, at about 10, 40 and 600 K/ps). The learned PET-MAD-S 1.6 annealed each briefly and kept whichever of 270 or more local disturbances, swaps of unlike atoms among them, lowered it, and r²SCAN relaxed it to about zero stress. Such a glass can still settle further, and a deposited film can be more porous, less pure or crystalline.", "atoms_in_a_cell": {"B": 30, "Ru": 78}, "in_r²SCAN_without_spin": {"density_g_cm3": 10.73, "one_cell's_rough_bulk_modulus_GPa": 310, "states_at_the_Fermi_level_per_eV_and_atom": 0.76, "mean_Bader_charges_e": {"B": -0.12, "Ru": 0.05}}}, "over_the_hops": {"on_Ru_sites": {"substitution_energy_eV": {"count": 4, "mean": {"r²SCAN": -1.23, "PBEsol": -1.08, "RPBE": -1.13}, "r²SCAN's_range": [-1.55, -0.75], "r²SCAN's_standard_error": 0.19, "methods'_agreement_beyond_0.05_eV": {"on_each_member's_sign": {"agree": 4, "disagree": 0}, "on_each_pair's_order": {"agree": 5, "disagree": 0, "too_close_to_tell": 1}}}, "binding_to_the_vacancy_eV": {"count": 4, "mean": {"r²SCAN": 0.07, "PBEsol": 0.18, "RPBE": 0.06}, "r²SCAN's_range": [-0.04, 0.22], "r²SCAN's_standard_error": 0.05, "methods'_agreement_beyond_0.05_eV": {"on_each_member's_sign": {"agree": 1, "disagree": 0, "too_close_to_tell": 3}, "on_each_pair's_order": {"agree": 4, "disagree": 0, "too_close_to_tell": 2}}}, "barrier_eV": {"count": 4, "mean": {"r²SCAN": 0.36, "PBEsol": 0.3, "RPBE": 0.29}, "r²SCAN's_range": [0.1, 0.6], "r²SCAN's_standard_error": 0.1, "methods'_agreement_beyond_0.05_eV": {"on_each_member's_sign": {"agree": 3, "disagree": 0, "too_close_to_tell": 1}, "on_each_pair's_order": {"agree": 5, "disagree": 0, "too_close_to_tell": 1}}}, "activation_over_the_host's_own_atom_eV": {"count": 4, "mean": {"r²SCAN": -0.5, "PBEsol": -0.64, "RPBE": -0.48}, "r²SCAN's_range": [-1.41, 0.01], "r²SCAN's_standard_error": 0.32, "methods'_agreement_beyond_0.05_eV": {"on_each_member's_sign": {"agree": 3, "disagree": 0, "too_close_to_tell": 1}, "on_each_pair's_order": {"agree": 6, "disagree": 0}}}}}, "hops": [{"hop": 1, "cell": 1, "between_sites_of": "Ru", "doubts": ["Some of these results are doubtful; see the notes after them."], "barrier_eV": {"r²SCAN": 0.1, "PBEsol": -0.01, "RPBE": 0.04}, "end_over_start_eV": {"r²SCAN": -0.3, "PBEsol": -0.43, "RPBE": -0.31}, "substitution_energy_eV": {"r²SCAN": -1.12, "PBEsol": -0.97, "RPBE": -1.01}, "binding_to_the_vacancy_eV": {"r²SCAN": 0.04, "PBEsol": 0.1, "RPBE": 0.0}, "activation_over_the_host's_own_atom_eV": {"r²SCAN": -0.47, "PBEsol": -0.52, "RPBE": -0.41}, "barrier_of_the_host's_own_atom_eV": {"r²SCAN": 0.53, "PBEsol": 0.41, "RPBE": 0.45}, "vacancy's_formation_energy_with_no_guest_eV": {"r²SCAN": 1.32, "PBEsol": 1.59, "RPBE": 1.26}, "log10_of_the_hop's_rate_per_s": {"100 °C": {"r²SCAN": 11.5, "PBEsol": 12.9, "RPBE": 12.4, "spread": 1.4}, "400 °C": {"r²SCAN": 12.4, "PBEsol": 13.1, "RPBE": 12.9, "spread": 0.7}}, "in_r²SCAN": {"with_no_vacancy": {"distance_from_the_site_Å": 0.1, "neighbours": {"B": {"count": 3, "shortest_Å": 2.19, "mean_Å": 2.29}, "Ru": {"count": 9, "shortest_Å": 2.55, "mean_Å": 2.69}}, "charge_e": 2.19, "volume_Å³": 4.5, "moment_μB": 0.0}, "at_the_start": {"neighbours": {"B": {"count": 2, "shortest_Å": 2.2, "mean_Å": 2.28}, "Ru": {"count": 7, "shortest_Å": 2.51, "mean_Å": 2.75}}, "charge_e": 2.02, "volume_Å³": 6.7, "moment_μB": 0.0, "atoms_near": "B 1.37 1.11 1.32; B -0.80 1.96 -1.02; Ru -1.42 -1.87 -0.91; Ru 0.14 0.77 -2.56; Ru -2.45 0.58 -1.04; Ru -0.18 0.44 2.69; Ru -1.98 -1.02 1.63; Ru 1.36 2.37 -0.46; B -0.43 -2.82 0.65; Ru -1.81 2.07 1.32; Ru 2.11 -1.06 2.09; Ru 3.25 0.82 0.24; Ru 0.34 -2.02 -2.76; B 1.30 -3.09 1.15"}, "at_the_top": {"neighbours": {"B": {"count": 1, "shortest_Å": 2.17, "mean_Å": 2.17}, "Ru": {"count": 7, "shortest_Å": 2.48, "mean_Å": 2.77}}, "charge_e": 2.02, "volume_Å³": 6.8, "moment_μB": 0.0}, "moving_most_across_the_top": "the guest", "at_the_end": {"neighbours": {"Ru": {"count": 11, "shortest_Å": 2.65, "mean_Å": 2.87}}, "charge_e": 1.9, "volume_Å³": 7.0, "moment_μB": 0.0}, "jump_Å": 1.71, "neighbours_left_behind": 6, "other_atoms_that_moved_over_1_Å": [], "band": [[0.0, 0.0], [0.0, 0.05], [0.1, 0.14], [0.2, 0.2], [0.8, 0.12], [1.3, -0.12], [1.7, -0.27], [1.7, -0.23]], "band's_warnings": ["neb_end_point"], "moved_with_spin": false, "rise_in_the_cell's_pressure_from_start_to_top_GPa": -0.26, "estimated_change_at_a_relaxed_volume_eV": {"barrier": -0.01}}, "notes_on_the_results": {"doubts": ["At the start, a host atom lies over 1 Å from its place in the hop of the host's own atom."]}}, {"hop": 2, "cell": 1, "between_sites_of": "Ru", "barrier_eV": {"r²SCAN": 0.39, "RPBE": 0.3}, "end_over_start_eV": {"r²SCAN": 0.31, "PBEsol": 0.39, "RPBE": 0.28}, "substitution_energy_eV": {"r²SCAN": -1.5, "PBEsol": -1.33, "RPBE": -1.4}, "binding_to_the_vacancy_eV": {"r²SCAN": -0.04, "PBEsol": 0.13, "RPBE": -0.02}, "activation_over_the_host's_own_atom_eV": {"r²SCAN": -0.13, "PBEsol": -0.36, "RPBE": -0.15}, "barrier_of_the_host's_own_atom_eV": {"r²SCAN": 0.56, "PBEsol": 0.57, "RPBE": 0.46}, "vacancy's_formation_energy_with_no_guest_eV": {"r²SCAN": 1.85, "PBEsol": 2.08, "RPBE": 1.79}, "log10_of_the_hop's_rate_per_s": {"100 °C": {"r²SCAN": 7.6, "PBEsol": 8.4, "RPBE": 8.8, "spread": 1.2}, "400 °C": {"r²SCAN": 10.2, "PBEsol": 10.6, "RPBE": 10.9, "spread": 0.7}}, "in_r²SCAN": {"with_no_vacancy": {"distance_from_the_site_Å": 0.3, "neighbours": {"B": {"count": 1, "shortest_Å": 2.39, "mean_Å": 2.39}, "Ru": {"count": 9, "shortest_Å": 2.52, "mean_Å": 2.67}}, "charge_e": 2.06, "volume_Å³": 5.1, "moment_μB": 0.0}, "at_the_start": {"neighbours": {"B": {"count": 2, "shortest_Å": 2.38, "mean_Å": 2.38}, "Ru": {"count": 8, "shortest_Å": 2.53, "mean_Å": 2.7}}, "charge_e": 2.02, "volume_Å³": 5.9, "moment_μB": 0.0, "atoms_near": "B -1.61 -0.10 -1.75; B -1.01 -1.72 -1.30; Ru 2.19 1.10 -0.64; Ru 0.36 -1.32 2.18; Ru -1.69 0.68 1.84; Ru 0.41 -0.42 -2.56; Ru 1.32 1.32 1.86; Ru -1.89 1.76 -0.80; Ru -2.70 -1.02 -0.12; B 2.86 -0.43 0.84; Ru -0.12 3.01 0.37; Ru -1.06 -3.05 0.44; B 2.36 -0.89 -2.13; Ru 0.40 2.48 -2.34; B -0.22 0.56 3.40; B 2.37 -1.95 1.76"}, "at_the_top": {"neighbours": {"B": {"count": 3, "shortest_Å": 2.33, "mean_Å": 2.4}, "Ru": {"count": 8, "shortest_Å": 2.57, "mean_Å": 2.84}}, "charge_e": 2.07, "volume_Å³": 6.1, "moment_μB": 0.0}, "moving_most_across_the_top": "the guest", "at_the_end": {"neighbours": {"B": {"count": 5, "shortest_Å": 2.24, "mean_Å": 2.35}, "Ru": {"count": 8, "shortest_Å": 2.58, "mean_Å": 2.76}}, "charge_e": 2.27, "volume_Å³": 4.7, "moment_μB": 0.0}, "jump_Å": 2.08, "neighbours_left_behind": 6, "other_atoms_that_moved_over_1_Å": [], "band": [[0.0, 0.0], [0.1, 0.03], [0.1, 0.09], [0.3, 0.11], [0.8, 0.34], [1.3, 0.44], [1.6, 0.38], [1.8, 0.28], [1.9, 0.32], [2.1, 0.34], [2.1, 0.32]], "band's_warnings": ["neb_end_point"], "moved_with_spin": false, "rise_in_the_cell's_pressure_from_start_to_top_GPa": 0.23, "estimated_change_at_a_relaxed_volume_eV": {"barrier": 0.01}}}, {"hop": 3, "cell": 2, "between_sites_of": "Ru", "barrier_eV": {"r²SCAN": 0.6, "PBEsol": 0.55, "RPBE": 0.55}, "end_over_start_eV": {"r²SCAN": 0.51, "PBEsol": 0.47, "RPBE": 0.47}, "substitution_energy_eV": {"r²SCAN": -1.55, "PBEsol": -1.42, "RPBE": -1.42}, "binding_to_the_vacancy_eV": {"r²SCAN": 0.22, "PBEsol": 0.27, "RPBE": 0.22}, "activation_over_the_host's_own_atom_eV": {"r²SCAN": 0.01, "PBEsol": -0.06, "RPBE": -0.02}, "barrier_of_the_host's_own_atom_eV": {"r²SCAN": 0.37, "PBEsol": 0.34, "RPBE": 0.35}, "vacancy's_formation_energy_with_no_guest_eV": {"r²SCAN": 1.36, "PBEsol": 1.6, "RPBE": 1.32}, "log10_of_the_hop's_rate_per_s": {"100 °C": {"r²SCAN": 4.8, "PBEsol": 5.4, "RPBE": 5.5, "spread": 0.7}, "400 °C": {"r²SCAN": 8.7, "PBEsol": 9.0, "RPBE": 9.1, "spread": 0.4}}, "in_r²SCAN": {"with_no_vacancy": {"distance_from_the_site_Å": 0.1, "neighbours": {"B": {"count": 1, "shortest_Å": 2.3, "mean_Å": 2.3}, "Ru": {"count": 10, "shortest_Å": 2.45, "mean_Å": 2.66}}, "charge_e": 2.11, "volume_Å³": 4.8, "moment_μB": 0.0}, "at_the_start": {"neighbours": {"B": {"count": 1, "shortest_Å": 2.28, "mean_Å": 2.28}, "Ru": {"count": 9, "shortest_Å": 2.52, "mean_Å": 2.69}}, "charge_e": 2.06, "volume_Å³": 5.6, "moment_μB": 0.0, "atoms_near": "B -1.89 0.73 -1.04; Ru 1.58 -0.67 1.84; Ru -0.41 -2.32 1.02; Ru -0.25 1.89 -1.85; Ru 2.05 0.29 -1.68; Ru -2.54 -0.50 0.69; Ru 1.61 -2.12 -0.56; Ru 2.08 1.74 0.45; Ru -1.70 2.10 0.57; Ru 0.39 1.68 2.28; B -1.85 0.92 2.27; B 0.11 0.10 -3.09; B -2.69 -0.79 -1.40; Ru -0.79 -0.57 3.19"}, "at_the_top": {"neighbours": {"B": {"count": 3, "shortest_Å": 2.2, "mean_Å": 2.36}, "Ru": {"count": 8, "shortest_Å": 2.49, "mean_Å": 2.79}}, "charge_e": 2.12, "volume_Å³": 5.8, "moment_μB": 0.0, "atoms_near": "B -1.56 1.56 -0.06; B 0.49 0.86 -2.18; B -2.44 0.06 -0.43; Ru 2.02 -1.38 0.47; Ru -0.06 -1.56 2.03; Ru 2.41 1.02 -0.68; Ru -2.14 0.25 1.68; Ru 0.12 2.63 -0.87; B -0.39 -0.57 -2.85; Ru -1.73 1.10 -2.18; Ru 1.74 -0.92 -2.27; Ru -0.12 -3.03 -0.13; Ru 1.83 0.08 2.75; Ru -2.46 -2.14 0.68; Ru -1.26 2.82 1.56"}, "moving_most_across_the_top": "the guest", "at_the_end": {"neighbours": {"B": {"count": 4, "shortest_Å": 2.28, "mean_Å": 2.37}, "Ru": {"count": 9, "shortest_Å": 2.53, "mean_Å": 2.79}}, "charge_e": 2.15, "volume_Å³": 5.3, "moment_μB": 0.0}, "jump_Å": 2.21, "neighbours_left_behind": 6, "other_atoms_that_moved_over_1_Å": [], "band": [[0.0, 0.0], [0.1, 0.03], [0.6, 0.26], [0.9, 0.47], [1.3, 0.51], [1.5, 0.5], [2.0, 0.42], [2.2, 0.39]], "moved_with_spin": false, "rise_in_the_cell's_pressure_from_start_to_top_GPa": -0.06, "estimated_change_at_a_relaxed_volume_eV": {"barrier": 0.0}}}, {"hop": 4, "cell": 3, "between_sites_of": "Ru", "barrier_eV": {"r²SCAN": 0.36, "RPBE": 0.29}, "substitution_energy_eV": {"r²SCAN": -0.75, "PBEsol": -0.58, "RPBE": -0.68}, "binding_to_the_vacancy_eV": {"r²SCAN": 0.07, "PBEsol": 0.21, "RPBE": 0.05}, "activation_over_the_host's_own_atom_eV": {"r²SCAN": -1.41, "PBEsol": -1.62, "RPBE": -1.33}, "barrier_of_the_host's_own_atom_eV": {"r²SCAN": 1.7, "PBEsol": 1.74, "RPBE": 1.56}, "vacancy's_formation_energy_with_no_guest_eV": {"r²SCAN": 1.11, "PBEsol": 1.45, "RPBE": 1.13}, "log10_of_the_hop's_rate_per_s": {"100 °C": {"r²SCAN": 8.0, "PBEsol": 8.5, "RPBE": 9.0, "spread": 1.0}, "400 °C": {"r²SCAN": 10.5, "PBEsol": 10.7, "RPBE": 11.0, "spread": 0.5}}, "in_r²SCAN": {"with_no_vacancy": {"distance_from_the_site_Å": 0.3, "neighbours": {"B": {"count": 4, "shortest_Å": 2.25, "mean_Å": 2.34}, "Ru": {"count": 9, "shortest_Å": 2.46, "mean_Å": 2.65}}, "charge_e": 2.28, "volume_Å³": 4.0, "moment_μB": 0.0}, "at_the_start": {"neighbours": {"B": {"count": 4, "shortest_Å": 2.22, "mean_Å": 2.32}, "Ru": {"count": 8, "shortest_Å": 2.48, "mean_Å": 2.63}}, "charge_e": 2.25, "volume_Å³": 4.2, "moment_μB": 0.0}, "at_the_top": {"neighbours": {"B": {"count": 1, "shortest_Å": 2.25, "mean_Å": 2.25}, "Ru": {"count": 5, "shortest_Å": 2.42, "mean_Å": 2.55}}, "charge_e": 2.03, "volume_Å³": 6.5, "moment_μB": 0.0}, "moving_most_across_the_top": "the guest", "jump_Å": 2.48, "neighbours_left_behind": 7, "other_atoms_that_moved_over_1_Å": [], "band": [[0.0, 0.0], [0.1, 0.04], [0.3, 0.28], [0.6, 0.14], [0.6, 0.07], [1.4, 0.38], [2.3, -0.06], [2.4, -0.06], [2.5, -0.2], [2.5, -0.14], [2.5, -0.05]], "band's_warnings": ["neb_end_point"], "moved_with_spin": false, "rise_in_the_cell's_pressure_from_start_to_top_GPa": 0.73, "estimated_change_at_a_relaxed_volume_eV": {"barrier": 0.02}}}], "run_times": ["r²SCAN relaxations and elastic bands in our DFT code, for a hop into a vacancy, 4 runs (107 atoms): 33 to 49 s each on one H200.", "searches for lower electronic states, and single points in r²SCAN, PBEsol and RPBE, in our DFT code, 8 runs (107 to 108 atoms): 862 to 3,201 s each on 16 vCPUs (AMD EPYC, Intel Xeon).", "a search for paths on the learned potential PET-MAD-S 1.6, 4 runs (107 atoms): 288 to 795 s each on 4 vCPUs (AMD EPYC, Intel Xeon).", "r²SCAN relaxations and elastic bands in our DFT code, for a hop into a vacancy, 4 runs (107 atoms): 384 to 775 s each on 16 vCPUs (AMD EPYC).", "searches for lower electronic states, and single points in r²SCAN, PBEsol and RPBE, in our DFT code, 6 runs (107 to 108 atoms): 33 to 114 s each on one H200.", "r²SCAN relaxations in our DFT code, of a guest on the host's site, 4 runs (108 atoms): 138 to 199 s each on 8 vCPUs (AMD EPYC).", "r²SCAN relaxation of an element's crystal in our DFT code, 2 runs (1 to 2 atoms): 6 to 12 s each on 8 vCPUs (AMD EPYC).", "PBEsol relaxation of an element's crystal in our DFT code, 2 runs (1 to 2 atoms): 5 to 9 s each on 8 vCPUs (AMD EPYC).", "RPBE relaxation of an element's crystal in our DFT code, 2 runs (1 to 2 atoms): 6 to 8 s each on 8 vCPUs (AMD EPYC).", "searches for lower electronic states, and single points in r²SCAN, PBEsol and RPBE, in our DFT code (108 atoms): 31 s on one H100."]}